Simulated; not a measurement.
{"formula": "CoAl2TeO8", "space_group": "Cmmm", "property": "relaxed structure and formation energy", "method": {"name": "r²SCAN+U (U = 2.3 eV on Co)", "program": "dft", "known_error": "On oxides and halides with a U in our tests, it missed measured formation enthalpies by 0.03 eV per atom and volumes by 1% on average. Its competing phases and elements may have used any of our builds. Put on one zero, their energies agreed within 0.13 meV per atom in nine of ten, but about one magnetic run in fifty ended in another state."}, "notes": ["A learned potential took the relaxation's first steps, and DFT finished it. No distortion of lower symmetry was looked for, except any that an order of spins or orbitals brings, so the crystal may be unstable against one.", "The values with spin–orbit coupling rest on a further run, with no atom moved and the spins started along c. All the others leave it out.", "The hull is built from a list of measured and predicted phases of these elements, in the same method. Most of those were relaxed by a learned potential and then loosely by DFT, which in a few left the potential's cell as it was.", "The energies of the metals with a U, and of O₂, F₂ and Cl₂, each have a shift that is fitted to measured formation enthalpies.", "A label such as O1 counts that element's sites, in the structure's order.", "The formation energy is relative to Co's fitted energy, fcc Al, trigonal Te and O₂'s fitted energy.", "Our list of phases has no other structure of this formula, so none was compared.", "Its gap is called direct or indirect in the zone of the magnetic cell, which is twice as large as the crystal's primitive cell and folds its bands.", "In our tests on oxides, the gap in r²SCAN with a U missed measured ones by 0.5 eV on average, and was about as often too wide as too narrow.", "r²SCAN+U can choose the wrong magnetic order, or give one to a crystal that really has none."], "caution": "Some of these results are doubtful; see the notes after them.", "values": {"formation_energy_eV_per_atom": -2.038, "energy_above_hull_meV_per_atom": 76, "band_gap_eV": 0.7, "gap_is_direct": false, "least_direct_gap_eV": 1.07, "density_g_per_cm3": 5.41, "volume_Å3_per_atom": 9.43, "magnetic_order": "antiferromagnetic", "kind_of_order_is_decided_in_this_method": true, "net_moment_μB_per_formula_unit": 0.0, "formation_energy_with_spin_orbit_eV_per_atom": -2.032, "band_gap_with_spin_orbit_eV": 0.7, "dimensions_of_bonding": 3, "is_polar": false, "nearest_neighbours_Å": {"Co–O": 1.84, "Al–O": 1.86, "Te–O": 1.91}, "neighbours": {"Co": "6 O (2 at 1.84 and 4 at 1.90 Å) [CoO₆ octahedron, angles 82 to 98°]", "Al": "6 O (2 at 1.86, 2 at 1.90 and 2 at 1.94 Å) [AlO₆ octahedron, angles 76 to 101°]", "Te": "6 O (2 at 1.91 and 4 at 1.92 Å) [TeO₆ octahedron, angles 80 to 100°]", "O1": "1 Co at 1.84 Å and 2 Al at 1.86 Å", "O2": "2 Al at 1.90 Å and 1 Te at 1.91 Å", "O3": "1 Co at 1.90 Å, 1 Te at 1.92 Å and 1 Al at 1.94 Å"}, "shortest_distances_of_other_pairs_Å": {"Al–Al": 2.8, "Co–Al": 3.37}, "lowest_mixture_of_other_formulas": [{"formula": "Al2TeO6", "space_group": "P4_2/mnm", "share_of_atoms": 0.75, "formation_energy_eV_per_atom": -2.479, "structure_is_by_analogy": true}, {"formula": "Co3O4", "space_group": "Fd-3m", "share_of_atoms": 0.194, "formation_energy_eV_per_atom": -1.309, "structure_is_from": "the Materials Project"}, {"formula": "O2", "share_of_atoms": 0.056}], "energy_above_that_mixture_meV_per_atom": 76}, "structure": {"cell": {"a": 6.134, "b": 6.361, "c": 5.801}, "sites": [["Co", "2a", 0, 0, 0], ["Al", "4l", 0, 0.5, 0.2414], ["Te", "2d", 0, 0, 0.5], ["O", "4g", 0.2996, 0, 0], ["O", "4h", 0.3106, 0, 0.5], ["O", "8n", 0, 0.1952, 0.247]], "relaxed_in": "r²SCAN+U (U = 2.3 eV on Co)", "before_relaxation": {"source": "a calculated one from the Alexandria database", "space_group": "Cmmm", "cell": {"a": 6.199, "b": 6.45, "c": 5.864}, "sites": [["Co", "2a", 0, 0, 0], ["Al", "4l", 0, 0.5, 0.2412], ["Te", "2d", 0, 0, 0.5], ["O", "4g", 0.301, 0, 0], ["O", "4h", 0.3123, 0, 0.5], ["O", "8n", 0, 0.1948, 0.2461]]}}, "notes_on_the_results": {"notes": ["Through its 6 O, Co shares edges with 2 Te, and corners with 8 Al. Through its 6 O, Al shares edges with 2 Al, and corners with 4 Co and 4 Te. Through its 6 O, Te shares edges with 2 Co, and corners with 8 Al.", "Occupations of the d shells' natural orbitals, out of 1 for each spin, with U = 2.3 eV on Co: Co, majority 1.00 × 2, 0.99, 0.47, 0.45 and minority 1.00, 0.99, 0.42, 0.40, 0.36.", "The electrons with a U may settle in several states, and this is the lowest that a search found in this cell."]}, "run_times": {"relaxation_and_ground_state": ["The learned potential PET-OMat, first guess at the structure, which DFT may not use (12 atoms): 8 s on 4 vCPUs (Intel Xeon).", "r²SCAN+U single point, 19 runs: from 11 s (12 atoms, 150 k-points, spin-polarised, light settings) to 28 s (24 atoms, 64 k-points, spin-polarised, light settings) on 4 vCPUs (AMD EPYC), summing to 5.6 min.", "r²SCAN+U single point, 8 runs (spin-polarised): from 9 s (24 atoms, 75 k-points, light settings) to 30 s (24 atoms, 384 k-points) on 16 vCPUs (AMD EPYC), summing to 1.9 min.", "r²SCAN+U search for the lowest filling of the orbitals, 3 runs (spin-polarised, light settings): from 16 s (24 atoms, 3×3×3 k-mesh) to 2.9 min (12 atoms, 32 k-points) on 4 vCPUs (AMD EPYC), summing to 4.5 min.", "r²SCAN+U relaxation, 5 runs (spin-polarised): from 17 s (12 atoms, 150 k-points, 6 steps) to 46 s (24 atoms, 384 k-points, 7 steps) on 16 vCPUs (AMD EPYC), summing to 2.4 min.", "r²SCAN+U single point with band energies, 3 runs (24 atoms, spin-polarised): from 8 s (54 k-points, bands at 13 k-points) to 29 s (180 k-points, bands at 121 k-points) on 16 vCPUs (AMD EPYC), summing to 53 s.", "r²SCAN+U+SOC single point with band energies (24 atoms, 54 k-points, bands at 13 k-points): 2.0 min on 16 vCPUs (AMD EPYC).", "Together these used 2.6 vCPU-hours."]}}